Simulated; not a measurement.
{"formula": "HfZrSi4", "space_group": "Amm2", "property": "relaxed structure and formation energy", "method": {"name": "r²SCAN", "program": "dft", "known_error": "On alloys and other crystals with few anions or none in our tests, it missed measured formation enthalpies by 0.05 eV per atom and volumes by 1.5% on average. Its competing phases and elements may have used any of our builds. Put on one zero, their energies agreed within 0.13 meV per atom in nine of ten, but about one magnetic run in fifty ended in another state."}, "notes": ["A learned potential took the relaxation's first steps, and DFT finished it. No distortion of lower symmetry was looked for, except any that an order of spins or orbitals brings, so the crystal may be unstable against one.", "The values with spin–orbit coupling rest on a further run, with no atom moved. All the others leave it out.", "The hull is built from a list of measured and predicted phases of these elements, in the same method. Most of those were relaxed by a learned potential and then loosely by DFT, which in a few left the potential's cell as it was.", "In our tests the cohesive energies of 22 transition metals missed by 0.4 eV per atom on average, and a compound carries its elements' errors in proportion.", "The states at the Fermi level are averaged over about 0.1 eV.", "A label such as Si1 counts that element's sites, in the structure's order.", "The formation energy is relative to hcp Hf, ω-Zr (lower in r²SCAN than its usual form) and diamond Si.", "Our list of phases has no other structure of this formula, so none was compared."], "values": {"formation_energy_eV_per_atom": -0.61, "energy_above_hull_meV_per_atom": 4, "cohesive_energy_eV_per_atom": 5.73, "band_gap_eV": 0.0, "states_at_fermi_level_per_eV_per_atom": 0.21, "unenhanced_sommerfeld_coefficient_mJ_per_K2_per_mol_of_atoms": 0.5, "density_g_per_cm3": 6.42, "volume_Å3_per_atom": 16.47, "magnetic_order": "none", "formation_energy_with_spin_orbit_eV_per_atom": -0.609, "band_gap_with_spin_orbit_eV": 0.0, "states_at_fermi_level_with_spin_orbit_per_eV_per_atom": 0.22, "dimensions_of_bonding": 3, "is_polar": true, "nearest_neighbours_Å": {"Si–Si": 2.39, "Hf–Si": 2.7, "Zr–Si": 2.72}, "neighbours": {"Hf": "10 Si (4 at 2.70, 4 at 2.79 and 2 at 2.94 Å) and 2 Zr at 3.61 Å", "Zr": "10 Si (4 at 2.72, 4 at 2.82 and 2 at 2.99 Å) and 2 Hf at 3.61 Å", "Si1": "4 Si at 2.59 Å, 2 Hf at 2.79 Å and 2 Zr at 2.82 Å", "Si2": "2 Si at 2.39 Å (100° apart), 4 Zr at 2.72 Å and 2 Hf at 2.94 Å", "Si3": "2 Si at 2.39 Å (100° apart), 4 Hf at 2.70 Å and 2 Zr at 2.99 Å", "Si4": "4 Si at 2.59 Å, 2 Hf at 2.79 Å and 2 Zr at 2.82 Å"}, "shortest_distances_of_other_pairs_Å": {"Hf–Hf": 3.65, "Zr–Zr": 3.65}, "lowest_mixture_of_other_formulas": [{"formula": "ZrSi2", "space_group": "Cmcm", "share_of_atoms": 0.5, "formation_energy_eV_per_atom": -0.658, "structure_is_from": "the Materials Project"}, {"formula": "HfSi", "space_group": "Pnma", "share_of_atoms": 0.333, "formation_energy_eV_per_atom": -0.857, "structure_is_from": "the Materials Project"}, {"formula": "Si", "share_of_atoms": 0.167}], "energy_above_that_mixture_meV_per_atom": 4}, "structure": {"cell": {"a": 3.654, "b": 3.671, "c": 14.731}, "sites": [["Hf", "2a", 0, 0, 0], ["Zr", "2b", 0.5, 0, 0.2117], ["Si", "2a", 0, 0, 0.3573], ["Si", "2a", 0, 0, 0.6562], ["Si", "2b", 0.5, 0, 0.5515], ["Si", "2b", 0.5, 0, 0.8568]], "relaxed_in": "r²SCAN", "before_relaxation": {"source": "a calculated one from the Open Quantum Materials Database", "space_group": "Amm2", "cell": {"a": 3.671, "b": 3.697, "c": 14.674}, "sites": [["Hf", "2a", 0, 0, 0], ["Zr", "2b", 0.5, 0, 0.2107], ["Si", "2a", 0, 0, 0.3567], ["Si", "2a", 0, 0, 0.6576], ["Si", "2b", 0.5, 0, 0.55], ["Si", "2b", 0.5, 0, 0.8559]]}}, "notes_on_the_results": {"notes": ["The relaxed crystal is itself among the listed phases, one from OQMD.", "No lower state came from starting with parallel spins.", "Its electrons could fill whole bands, but these overlap the next by at least 1.11 eV."]}, "run_times": {"relaxation_and_ground_state": ["The learned potential PET-MAD, first guess at the structure, which DFT may not use (6 atoms): 11 s on 4 vCPUs (Intel Xeon).", "r²SCAN single point, 5 runs (6 atoms): from 7 s (320 k-points, light settings) to 19 s (896 k-points) on 4 vCPUs (AMD EPYC), summing to 63 s.", "r²SCAN relaxation (6 atoms, 384 k-points, 5 steps): 17 s on 4 vCPUs (AMD EPYC).", "r²SCAN relaxation (6 atoms, 896 k-points, 4 steps): 12 s on 16 vCPUs (AMD EPYC).", "r²SCAN single point with band energies (6 atoms, 448 k-points, bands at 351 k-points): 7 s on 16 vCPUs (AMD EPYC).", "r²SCAN single point with density of states (6 atoms, 196 k-points, 1,568-point k-mesh for the density of states): 14 s on 4 vCPUs (AMD EPYC).", "r²SCAN+SOC single point with density of states (6 atoms, 196 k-points, 1,568-point k-mesh for the density of states): 21 s on 16 vCPUs (AMD EPYC).", "Together these used 18 vCPU-minutes."]}}